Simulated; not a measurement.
{"formula": "W2MoSe2S4", "space_group": "P-6m2", "property": "point defect", "of": {"defect": "F on S's site", "site": ["S", "2h", "1/3", "2/3", 0.4058]}, "method": {"name": "r²SCAN+rVV10 supercell at one k-point, searched from several starting structures in PBEsol, corrected for its size, and set against HSE06's band edges", "program": "VASP 6.6.1, with our DFT code for the band edges and the permittivity, our DFT code for the search for higher spins, and pydefect 0.10.1 for the correction"}, "notes": ["F₂ is taken as no richer than at 1000 K and 1 bar, and all else is at 0 K.", "The remaining notes are on the crystal's structure and ground state.", "The gap in r²SCAN+rVV10 is typically 20 to 30% too narrow, by our tests."], "caution": "Some of these results are doubtful; see the notes after them.", "structure": {"cell": {"a": 3.21, "c": 19.655}, "sites": [["W", "2g", 0, 0, 0.327], ["Mo", "1c", "1/3", "2/3", 0], ["Se", "2g", 0, 0, 0.086], ["S", "2h", "1/3", "2/3", 0.2481], ["S", "2h", "1/3", "2/3", 0.4058]], "relaxed_in": "r²SCAN+rVV10", "starting_structure": "a calculated one from the Alexandria database"}, "values": {"host_band_gap_eV": 1.48, "stable_charges": null, "transition_levels": [{"charges": "+1/0", "above_valence_band_eV": null, "below_conduction_band_eV": null}, {"charges": "0/-1", "above_valence_band_eV": 1.42, "below_conduction_band_eV": 0.06}], "formation_energy_with_fermi_level_at_valence_band_top_eV": {"+1": null, "0": 1.83, "-1": 3.25}, "formation_energy_with_fermi_level_in_mid_gap_eV": 1.83, "growth_for_these_energies": {"favours_the_defect": "most", "chemical_potentials_from_elements_at_0_K_eV": {"F": -3.39, "S": -1.38}, "in_equilibrium_with": ["the phases into which the crystal would decompose, in its place", "elemental W", "solid WS₂ from the Materials Project", "solid WF₆ from the Materials Project"]}, "unpaired_electrons": {"+1": 0, "0": 1, "-1": 0}}, "ground_state": {"method": "r²SCAN+rVV10", "program": "our DFT code", "energy_above_hull_meV_per_atom": 20, "magnetic_order": "none"}, "notes_on_the_results": {"notes": ["Charges from +1 to −1 were calculated, in a supercell of 81 atoms whose images lie 9.6 Å apart. There, at one mean-value k-point, away from Γ, VASP relaxed ten defect structures with PBEsol, and then, with r²SCAN+rVV10, the best at each charge that the defect held. A relaxation stops, often at its first step in the second functional, once it is predicted to gain under 4 meV more in the first or 8 meV in the second, and that gain is counted. One that runs out of steps may have up to 50 meV left. The size correction (after Kumagai and Oba) uses a static permittivity of 5.1 to 14.0 by axis. Of two sites it is on the one that is lowest at a charge of +1, by 0.04 eV in PBEsol. Its other charges were started only there, and on another site its levels may differ.", "Aligned by the mean electrostatic potential, HSE06's valence-band top lies 0.23 eV below r²SCAN+rVV10's, and its conduction-band bottom 0.12 eV above r²SCAN+rVV10's, whose gap is 1.13 eV with the supercell's settings. These values leave out spin–orbit coupling, which narrows the ground state's gap by 0.05 eV. Unless it is said below, a deep level stays put while those edges move, so its depth changes by that edge's shift.", "At a charge of +1, it has 3 W at 2.24 Å, where S had 3 W at 2.42 Å, and lies 0.3 Å off the site. At a charge of 0, with one unpaired electron and 74% of the atoms' spin on one W, it has 2 W at 2.15 Å, where S had 3 W at 2.42 Å (of which 1 W is now 2.78 Å away), and lies 0.4 Å off the site. At a charge of −1, it has 2 W at 2.15 to 2.19 Å, where S had 3 W at 2.42 Å (of which 1 W is now 3.00 Å away), and lies 0.5 Å off the site.", "These energies put the crystal 20 meV per atom above its competing phases of other formulas, which is within the functional's error, so it is taken as level with them, which narrows the chemical potentials' range or fixes them.", "Where a closed shell's last filled and first empty orbitals lay close in energy and were at least partly localised, our DFT code relaxed it in r²SCAN+rVV10 both without spin and as a triplet. For the charge of −1, where they lay 0.19 eV apart, the triplet lies 0.23 eV higher than the closed shell once the spread carriers have moved with the band edges (0.12 eV higher before). No state with opposed spins and no net moment was sought.", "The following capture's numbers are only for information, and aren't settled, since the energy of one of its two charges isn't. At a charge of +1 the defect can capture an electron from the conduction-band bottom, which frees 0.91 eV. The atoms then move, by 3.1 amu^½ Å in mass-weighted distance, and give 0.43 eV to phonons, so the emission peaks at 0.48 eV. By the forces that set off that motion, the phonons' mean energy is 21 meV, and so the Huang–Rhys factor is 21. That makes the band 0.22 eV wide at half its height in the cold, and 0.36 eV at 300 K. The two states' parabolas cross 0.14 eV up, which is the classical barrier to capture without light. Any error in HSE06's gap passes into these energies. Stiff modes rule the phonons' mean energy, so the Huang–Rhys factor is a lower bound. In our tests in GaN, this method's emission peaks were 0.15 to 0.9 eV too low.", "This method gives each carrier all of its band edge's move from r²SCAN to HSE06, or none of it, though a carrier may really take a part. Carriers that several atoms near the defect share are given none, which may leave the calculated state too low at a charge of +1. So the energy at a charge of +1 turns on that, and isn't settled. That leaves the list of stable charges and the level (+1/0) unsettled.", "These numbers aren't settled, and are only for information. The charges that came out stable are +1, 0 and −1. With the Fermi level at the valence-band top, the formation energy came out at 1.26 eV at a charge of +1. Counted from the valence-band top, the runs put the level (+1/0) at 0.57 eV.", "The level (0/−1) lies inside r²SCAN's own conduction band, and would leave the gap if it moved with that edge to HSE06's. The level (0/−1) lies so near the conduction-band bottom that the charge −1 may not be stable. Only the nearest neighbours are listed, so longer bonds may be left out."], "on_the_method": {"known_error": "Twenty donors' levels were 0.15 eV from measured ones on average, but the seven deeper than 0.1 eV were 0.4 off and the worst 1.4; formation energies were 0.5 eV off for Schottky and Frenkel pairs, nearly all in halides, and a like calculation of neutral oxygen vacancies was 0.8 eV off."}}, "run_times": {"this_property": ["Our DFT code, r²SCAN single point, 2 runs (9 atoms): 16 s (98 k-points) and 18 s (288 k-points) on 4 vCPUs (AMD EPYC).", "Our DFT code, r²SCAN single point with band energies, 3 runs (9 atoms, 98 k-points): from 13 s (bands at 28 k-points) to 22 s (bands at 67 k-points) on 4 vCPUs (AMD EPYC), summing to 48 s.", "Our DFT code, HSE06 single point with band energies (9 atoms, 162 k-points, bands at 1 k-point): 62 s on 16 vCPUs (Intel Xeon).", "Our DFT code, r²SCAN single point with band energies (9 atoms, 162 k-points, bands at 4 k-points): 8 s on 4 vCPUs (Intel Xeon).", "Our DFT code, r²SCAN DFPT Γ-point phonons, permittivity and Born charges with their ground state (9 atoms, 200 k-points, further k-points of its own for the field's response): 52 s on 16 vCPUs (Intel Xeon).", "pydefect, finite-size charge corrections, 11 runs: 2 to 4 s each on 4 vCPUs, summing to 33 s.", "Our DFT code, r²SCAN+rVV10 relaxation of a supercell's atoms, to compare its spins (81 atoms, 1 k-point, 2 steps): 2.3 min on 4 vCPUs (Intel Xeon).", "Our DFT code, r²SCAN+rVV10 relaxation of a supercell's atoms, to compare its spins (81 atoms, 1 k-point, spin-polarised, 3 steps): 4.1 min on 16 vCPUs (Intel Xeon).", "Its runs, timed or not, include those on the perfect crystal, and any on an element, but not those behind its hull of competing phases."]}}